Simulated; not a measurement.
{"material": "amorphous Ge₂₁Sb₁₂Te₆₇", "family": "selector and phase-change alloys", "design": {"base": "Te", "second": "Ge", "second_percent": 21, "third": "Sb", "third_percent": 12, "fourth": null, "fourth_percent": 0}, "nominal_atomic_percent": {"Ge": 21.0, "Sb": 12.0, "Te": 67.0}, "method": "One cell of this glass, which learned potentials quenched from the melt and DFT then relaxed. One cell's values scatter about the glass's. The melts were cooled under a load, which was chosen to bring six trial glasses near their measured densities. So fast a quench leaves more disorder than a real glass has, and the composition may really crystallise or unmix. VASP then calculated the cells in r²SCAN+rVV10 at one k-point, without spin. A cell counts as relaxed if no force is over 0.15 eV/Å. A learned potential proposes how the ions follow a strain or a field, and directions in which it slides are pinned. That can leave one cell's modulus a fifth too high. The moduli are Voigt's averages, an upper bound. Neighbours are counted within 0.4 Å of the sum of their covalent radii but not across four-membered rings, and their means are over the atoms. The mean bond length averages each kind of bond's median. The formation energy is from the elements' crystals and molecules, whose runs had their own cutoff and k-meshes, with no correction. The electrons' responses are plain r²SCAN's. The spectrum is of independent electrons on a finer mesh, with the empty bands raised by HSE06's shift. Tauc's line is fitted where α is 100,000 to 400,000 per cm. The index is at 1550 nm, from that spectrum alone. The index leaves out the defects' absorption, below the Tauc gap or under 0.25 eV in r²SCAN. A nearly gapless cell's index can be a fifth from the others'.", "check_against_measurements": {"summary": "Against measurements on chalcogenide films and glasses, this method's mean error, and its root-mean-square error in a change, were: density 3% low and 4% (32 cases, and 1 with no value); Young's modulus 14% low and 20% (32 cases); index 7% high and 11% (18 cases); dielectric constant κ 4% high and 24% (8 cases, and 2 with no value); Tauc gap 22% low and 29% (27 cases). Over amorphous materials of all sorts, they were 1% high and 2% for 50 bond lengths, and 1% high and 13% for 53 coordination numbers. Between like materials the Tauc gap did no better than predicting no change. There were too few cases to judge dielectric constant κ. No formation energy or thermal conductivity was compared.", "properties": {"density": {"bar": "met", "least_change_taken_as_resolved": "10%"}, "Young's modulus": {"bar": "missed, with an error in a change of 20%, against a bar of 13% and 44% for predicting no change", "least_change_taken_as_resolved": "22%"}, "refractive index": {"bar": "missed, with an error in a change of 11%, against a bar of 3.5% and 22% for predicting no change", "least_change_taken_as_resolved": "13%"}, "mean bond length": {"bar": "missed, with an error in a change of 2.7% among films, against a bar of 2% and 22% for predicting no change", "least_change_taken_as_resolved": "4%"}, "mean coordination number": {"bar": "missed, with an error in a change of 13% (15% among films), against a bar of 10% and 69% for predicting no change", "least_change_taken_as_resolved": "17%"}}, "failed": {"Tauc gap, between like materials": "an error in a change of 29%, against a bar of 9% and 24% for predicting no change"}}, "atoms_in_the_cell": {"Ge": 21, "Sb": 12, "Te": 67}, "density_g_per_cm3": 5.571, "youngs_modulus_gpa": 22.468, "mean_coordination": 2.76, "mean_bond_length_angstrom": 2.778, "formation_energy_ev_per_atom": 0.047, "bulk_modulus_gpa": 18.264, "shear_modulus_gpa": 8.675, "failures": [], "structure_from_the_learned_potential": {"cubic_cell_side_angstrom": 14.954, "positions_angstrom": {"Ge": [[14.35, 1.885, 2.86], [8.995, 11.686, 8.644], [10.188, 4.423, 3.659], [9.517, 6.727, 2.733], [0.32, 1.474, 6.211], [3.177, 11.634, 11.342], [10.354, 3.071, 11.821], [5.701, 3.407, 11.049], [13.778, 2.241, 13.734], [1.436, 8.015, 13.17], [14.426, 11.559, 12.444], [4.755, 7.295, 11.063], [3.242, 12.214, 7.425], [4.603, 11.264, 0.053], [10.169, 8.484, 6.665], [2.045, 4.36, 12.199], [2.533, 9.696, 0.122], [1.492, 6.822, 9.384], [11.612, 13.659, 11.195], [10.65, 11.468, 14.846], [2.266, 4.594, 8.295]], "Sb": [[12.286, 9.78, 9.957], [13.947, 2.381, 9.626], [6.33, 4.331, 2.916], [6.619, 8.093, 5.487], [8.312, 6.363, 10.113], [13.765, 9.188, 1.335], [12.631, 5.892, 8.955], [8.614, 1.64, 5.087], [7.522, 14.542, 7.047], [11.584, 14.366, 4.958], [6.525, 13.734, 2.355], [7.885, 0.028, 10.696]], "Te": [[14.854, 4.107, 7.16], [2.7, 13.609, 9.561], [9.949, 9.121, 13.987], [1.713, 12.469, 13.389], [7.184, 2.246, 9.078], [5.998, 1.491, 4.054], [5.311, 5.778, 9.082], [9.218, 8.957, 4.226], [5.063, 10.386, 7.789], [2.803, 0.952, 7.473], [4.572, 3.129, 0.572], [13.956, 5.875, 4.197], [13.192, 0.731, 0.816], [3.991, 5.89, 13.145], [2.749, 8.976, 10.514], [4.278, 14.033, 5.815], [9.993, 14.387, 8.5], [5.49, 11.677, 12.565], [12.594, 2.06, 4.875], [6.467, 12.567, 9.351], [1.049, 10.993, 1.927], [5.385, 0.738, 12.363], [5.67, 8.628, 2.705], [3.657, 8.063, 6.598], [12.156, 4.241, 13.302], [2.946, 7.499, 1.753], [11.116, 11.284, 2.437], [11.085, 2.947, 9.308], [14.463, 8.019, 8.119], [1.366, 3.812, 3.175], [13.347, 13.01, 3.172], [8.139, 8.801, 8.22], [1.244, 3.072, 14.284], [7.212, 6.715, 1.308], [2.944, 1.572, 2.426], [12.508, 4.714, 2.119], [9.92, 0.691, 12.804], [13.857, 9.107, 12.858], [3.477, 5.482, 4.447], [13.906, 0.082, 8.008], [9.681, 0.109, 2.997], [5.913, 11.913, 4.495], [11.015, 7.118, 11.023], [8.163, 4.426, 12.371], [11.782, 10.452, 7.128], [11.209, 7.268, 0.716], [1.078, 11.248, 6.383], [6.639, 1.465, 14.71], [7.15, 11.011, 1.049], [0.072, 5.846, 11.432], [14.052, 12.145, 9.946], [12.574, 12.956, 13.745], [0.756, 14.764, 3.969], [7.022, 8.343, 11.759], [14.077, 0.49, 11.844], [13.209, 8.515, 4.052], [2.665, 2.754, 10.222], [8.528, 12.925, 14.339], [7.45, 5.388, 5.455], [10.033, 11.219, 11.141], [10.817, 5.988, 6.799], [8.432, 12.191, 5.68], [0.369, 6.853, 0.65], [3.984, 3.594, 6.455], [3.87, 13.414, 1.42], [2.312, 9.605, 4.488], [8.779, 3.686, 1.465]]}}, "structure_relaxed_by_dft": {"cubic_cell_side_angstrom": 15.093, "positions_angstrom": {"Ge": [[14.623, 1.77, 2.86], [9.057, 11.808, 8.601], [10.302, 4.49, 3.628], [9.645, 6.823, 2.712], [0.429, 1.733, 6.142], [2.844, 11.711, 11.185], [10.601, 3.064, 12.043], [5.666, 3.332, 11.042], [13.964, 2.23, 13.883], [1.446, 8.036, 13.503], [14.499, 11.637, 12.495], [4.971, 7.073, 11.271], [3.096, 12.475, 7.4], [4.468, 11.354, 14.877], [10.129, 8.475, 6.755], [2.167, 4.278, 12.418], [2.473, 9.773, 0.14], [1.482, 6.826, 9.638], [11.596, 14.086, 11.533], [10.68, 11.653, 15.056], [2.415, 4.739, 8.413]], "Sb": [[12.199, 10.043, 10.126], [14.172, 2.393, 9.735], [6.446, 4.467, 2.98], [6.678, 8.102, 5.502], [8.582, 6.348, 10.242], [13.818, 9.215, 1.495], [12.826, 6.032, 9.156], [8.622, 1.793, 5.505], [7.365, 14.565, 7.005], [11.939, 14.702, 5.265], [6.352, 13.353, 2.331], [7.795, 0.103, 10.771]], "Te": [[15.087, 4.282, 7.407], [2.644, 13.946, 9.503], [10.023, 9.299, 14.18], [1.641, 12.643, 13.392], [6.946, 2.135, 8.973], [6.111, 1.83, 4.264], [5.584, 5.569, 9.284], [9.38, 9.024, 4.255], [4.863, 10.624, 7.889], [3.025, 1.117, 7.467], [4.663, 3.185, 0.573], [14.016, 5.736, 4.284], [13.455, 0.641, 0.821], [4.241, 5.669, 13.371], [3.011, 8.713, 10.651], [4.247, 14.227, 5.731], [9.944, 14.447, 8.255], [5.227, 11.465, 12.379], [12.921, 2.284, 4.844], [6.587, 12.863, 9.463], [0.999, 11.155, 1.906], [5.403, 0.404, 12.467], [5.857, 8.786, 2.538], [3.741, 8.288, 6.564], [12.39, 4.312, 13.518], [3.132, 7.668, 1.774], [11.29, 11.428, 2.474], [11.296, 2.935, 9.504], [14.679, 8.154, 8.404], [1.353, 3.736, 3.155], [13.441, 13.253, 3.283], [7.949, 8.775, 8.148], [1.402, 2.73, 14.352], [7.411, 6.822, 1.205], [3.137, 1.622, 2.47], [12.618, 4.796, 2.059], [10.158, 0.801, 13.243], [14.072, 9.153, 13.025], [3.45, 5.695, 4.577], [14.254, 0.21, 7.969], [9.835, 0.294, 3.491], [5.502, 11.684, 4.555], [11.161, 7.216, 11.253], [8.375, 4.386, 12.398], [11.735, 10.468, 7.284], [11.322, 7.362, 0.658], [0.999, 11.405, 6.282], [6.628, 1.496, 14.727], [7.105, 11.041, 0.806], [0.134, 5.712, 11.654], [14.04, 12.352, 10.033], [12.651, 13.025, 13.876], [0.798, 14.857, 4.06], [7.177, 8.289, 11.85], [14.086, 0.455, 11.951], [13.507, 8.459, 4.233], [2.771, 2.821, 10.298], [8.592, 13.149, 14.536], [7.701, 5.427, 5.478], [9.912, 11.397, 11.161], [10.928, 6.025, 7.017], [8.109, 12.29, 5.442], [0.441, 6.918, 0.781], [4.175, 3.801, 6.471], [3.926, 13.678, 0.924], [2.306, 9.887, 4.314], [8.827, 3.669, 1.53]]}}, "run_times": ["melt and quench on a learned NEP in LAMMPS, and an anneal on PET-MAD-S 1.6, 6 runs (100 atoms): 925 to 1,227 s each on 4 vCPUs (AMD EPYC).", "r²SCAN+rVV10 relaxation in VASP, 6 runs (100 atoms): 559 to 1,757 s each on 16 vCPUs (AMD EPYC, Intel Xeon).", "r²SCAN response to a field in VASP, 3 runs (100 atoms): 3,051 to 9,759 s each on 16 vCPUs (AMD EPYC).", "r²SCAN+rVV10 force constants in VASP, 3 runs (100 atoms): 702 to 810 s each on 16 vCPUs (AMD EPYC).", "r²SCAN+rVV10 elastic constants in VASP, 6 runs (100 atoms): 951 to 1,652 s each on 16 vCPUs (AMD EPYC, Intel Xeon).", "HSE06 levels in VASP, 4 runs (100 atoms): 208 to 315 s each on 16 vCPUs (AMD EPYC, Intel Xeon).", "r²SCAN optical spectrum in VASP, 4 runs (100 atoms): 721 to 1,848 s each on 16 vCPUs (AMD EPYC).", "r²SCAN response to a field in VASP, with no result: 64 s on 16 vCPUs (Intel Xeon)."]}